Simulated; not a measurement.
{"formula": "PdGeSb", "space_group": "P2_1/c", "property": "relaxed structure and formation energy", "method": {"name": "r²SCAN", "program": "dft", "known_error": "On compounds other than oxides and halides in our tests, it missed measured formation enthalpies by 0.06 eV per atom and volumes by 1.6% on average. Its competing phases and elements may have used any of our builds. Put on one zero, their energies agreed within 0.13 meV per atom in nine of ten, but about one magnetic run in fifty ended in another state."}, "notes": ["A learned potential took the relaxation's first steps, and DFT finished it. No distortion of lower symmetry was looked for, except any that an order of spins or orbitals brings, so the crystal may be unstable against one.", "The values with spin–orbit coupling rest on a further run, with no atom moved. All the others leave it out.", "The hull is built from a list of measured and predicted phases of these elements, in the same method. Most of those were relaxed by a learned potential and then loosely by DFT, which in a few left the potential's cell as it was.", "In our tests the cohesive energies of 22 transition metals missed by 0.4 eV per atom on average, and a compound carries its elements' errors in proportion.", "The states at the Fermi level are averaged over about 0.1 eV.", "The formation energy is relative to fcc Pd (ferromagnetic in r²SCAN, unlike the real metal; the moments lower that metal by about 10 meV per Pd atom), diamond Ge and rhombohedral Sb.", "Our list of phases has no other structure of this formula, so none was compared."], "structure": {"cell": {"a": 6.629, "b": 6.495, "c": 6.603, "beta": 120.17}, "sites": [["Pd", "4e", 0.2222, 0.0073, 0.0026], ["Ge", "4e", 0.155, 0.1402, 0.3234], ["Sb", "4e", 0.3376, 0.6257, 0.1862]], "relaxed_in": "r²SCAN", "before_relaxation": {"source": "a calculated one from the Alexandria database", "space_group": "P2_1/c", "cell": {"a": 6.636, "b": 6.538, "c": 6.668, "beta": 119.82}, "sites": [["Pd", "4e", 0.2225, 0.0062, 0.0013], ["Ge", "4e", 0.1567, 0.1419, 0.3227], ["Sb", "4e", 0.3393, 0.6259, 0.185]]}}, "values": {"formation_energy_eV_per_atom": -0.277, "energy_above_hull_meV_per_atom": 34, "cohesive_energy_eV_per_atom": 3.79, "band_gap_eV": 0.0, "states_at_fermi_level_per_eV_per_atom": 0.12, "unenhanced_sommerfeld_coefficient_mJ_per_K2_per_mol_of_atoms": 0.29, "density_g_per_cm3": 8.13, "volume_Å3_per_atom": 20.48, "magnetic_order": "none", "formation_energy_with_spin_orbit_eV_per_atom": -0.275, "band_gap_with_spin_orbit_eV": 0.0, "states_at_fermi_level_with_spin_orbit_per_eV_per_atom": 0.12, "dimensions_of_bonding": 3, "is_polar": false, "nearest_neighbours_Å": {"Pd–Ge": 2.51, "Pd–Sb": 2.7}, "neighbours": {"Pd": "3 Ge (1 at 2.51 and 2 at 2.53 Å), 3 Sb at 2.70 Å and 1 Pd at 2.93 Å", "Ge": "3 Pd (1 at 2.51 and 2 at 2.53 Å) and 1 Sb at 2.70 Å", "Sb": "3 Pd at 2.70 Å and 1 Ge at 2.70 Å"}, "shortest_distances_of_other_pairs_Å": {"Ge–Ge": 3.6, "Sb–Sb": 3.68}, "lowest_mixture_of_other_formulas": [{"formula": "PdSb2", "space_group": "Pa-3", "share_of_atoms": 0.5, "formation_energy_eV_per_atom": -0.344, "structure_is_from": "the Materials Project"}, {"formula": "PdGe", "space_group": "Pnma", "share_of_atoms": 0.333, "formation_energy_eV_per_atom": -0.418, "structure_is_from": "the Materials Project"}, {"formula": "Ge", "share_of_atoms": 0.167}], "energy_above_that_mixture_meV_per_atom": 34}, "notes_on_the_results": {"notes": ["The relaxed crystal is itself among the listed phases, one from Alexandria.", "No lower state came from starting with parallel spins.", "It has no gap, as the valence and conduction bands overlap, by at least 0.69 eV.", "With spin–orbit coupling it has no gap, as the valence and conduction bands overlap by at least 0.63 eV. Without it there is none, as they overlap by at least 0.69 eV. The two overlaps come from different k-points, so a change in them needn't all be the coupling's."]}, "run_times": {"relaxation_and_ground_state": ["The learned potential PET-MAD, first guess at the structure, which DFT may not use (12 atoms): 12 s on 4 vCPUs (AMD EPYC).", "r²SCAN single point, 5 runs (12 atoms): from 16 s (36 k-points, spin-polarised) to 33 s (126 k-points, spin-polarised, light settings) on 4 vCPUs, summing to 2.0 min.", "r²SCAN relaxation (12 atoms, 96 k-points, 6 steps): 30 s on 4 vCPUs (AMD EPYC).", "r²SCAN relaxation (12 atoms, 180 k-points, 6 steps): 15 s on 16 vCPUs (Intel Xeon).", "r²SCAN single point with band energies, 3 runs (12 atoms, 180 k-points): from 23 s (bands at 30 k-points) to 86 s (bands at 272 k-points) on 4 vCPUs, summing to 2.3 min.", "r²SCAN single point with density of states (12 atoms, 96 k-points, 768-point k-mesh for the density of states): 54 s on 4 vCPUs (Intel Xeon Platinum 8488C).", "r²SCAN+SOC single point with density of states (12 atoms, 96 k-points, 768-point k-mesh for the density of states): 66 s on 16 vCPUs (Intel Xeon).", "r²SCAN+SOC single point with band energies (12 atoms, 96 k-points, bands at 16 k-points): 80 s on 4 vCPUs (Intel Xeon 6975P-C).", "Together these used 50 vCPU-minutes."]}}